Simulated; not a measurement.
{"formula": "Pd3Au2In2", "space_group": "C2/m", "property": "Mössbauer parameters", "of": {"nucleus": "197Au"}, "method": {"name": "r²SCAN", "program": "dft", "known_error": "Those of linear gold(I) were 11 to 38% too small, and those of square-planar gold(III) up to 1.9 mm/s off, most of all where the measured one is near zero."}, "notes": ["Spin–orbit coupling is left out, which can move the gradients at and beside Au and In. In our tests it moved some heavy elements' by next to nothing, and Bi's in Bi₂Se₃ by over half."], "structure": {"cell": {"a": 9.058, "b": 4.083, "c": 6.617, "beta": 100.39}, "sites": [["Pd", "2a", 0, 0, 0], ["Pd", "4i", 0.135, 0, 0.4285], ["Au", "4i", 0.4168, 0, 0.2786], ["In", "4i", 0.2966, 0, 0.826]], "relaxed_in": "r²SCAN", "starting_structure": "a calculated one from the Alexandria database"}, "values": {"sites": {"Au": {"isomer_shift_mm_per_s": null, "quadrupole_splitting_mm_per_s": 0.9, "Vzz_1e21_V_per_m2": 8.5, "asymmetry": 0.0, "Vzz_axis": "at 52° to its shortest bond (to In)"}}}, "ground_state": {"method": "r²SCAN", "program": "dft", "energy_above_hull_meV_per_atom": 74, "magnetic_order": "none"}, "notes_on_the_results": {"notes": ["The parameters are for atoms at rest. Velocities are for the γ ray of 77.3 keV. The splitting has the sign of eQVzz, for the ground level's tabulated quadrupole moment Q of +547 mb (Stone, IAEA, INDC(NDS)-0833, 2021).", "At Au the isomer shift comes out as +1.08 mm/s.", "By Löwdin's projections in the DFT code, Au's d orbitals hold 9.68 electrons, and dxy + dx²−y² − (dxz + dyz)/2 − dz² is +0.01, with z along the axis of Vzz. These counts move charge from anions to cations, so they compare only between sites with like neighbours, and to about 0.03 electron. A positive imbalance makes Vzz more positive, but uneven p orbitals, which aren't counted, often outweigh it.", "The isomer shift is against a source in Pt, from the density at the nucleus by a straight line that is fitted to the measured shifts of 12 sites. It misses those by nearly a fifth of their range, so the shift isn't given as a value."]}, "run_times": {"this_property": ["r²SCAN single point with electric field gradients (7 atoms, 3,520 k-points): 33 s on 16 vCPUs (Intel Xeon).", "r²SCAN single point with electric field gradients on a coarser k-mesh as a check (7 atoms, 1,600 k-points): 2.3 min on 4 vCPUs (Intel Xeon).", "r²SCAN single point (7 atoms, 784 k-points): 24 s on 16 vCPUs (Intel Xeon).", "Together these used 24 vCPU-minutes."]}}